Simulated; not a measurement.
{"formula": "MgAg12Zn6", "space_group": "R-3", "property": "plasma frequency and Fermi velocity", "method": {"name": "r²SCAN", "program": "The DFT code and BoltzTraP2 26.3.1", "known_error": "In our tests on 28 metals, its plasma frequencies missed the measured ones by 13% in the median and were mostly too high, most of all in the magnets Fe and FeSn, at 1.7 and 2.6 times the measured."}, "notes": ["BoltzTraP2 interpolated the bands from 8143 irreducible k-points. The sums over the Fermi surface are at 300 K, without spin–orbit coupling. The plasma frequency is Drude's, unscreened. All electrons are taken to have one mean free path λ, which isn't calculated. Correlations that make electrons heavier are left out."], "structure": {"cell": {"a": 12.4, "c": 6.965}, "sites": [["Mg", "3a", 0, 0, 0], ["Ag", "18f", 0.0103, 0.1394, 0.6638], ["Ag", "18f", 0.0654, 0.5625, 0.6711], ["Zn", "18f", 0.0325, 0.2793, 0.3251]], "relaxed_in": "r²SCAN", "starting_structure": "a calculated one from the Alexandria database"}, "values": {"plasma_frequency_eV": 7.5, "rms_fermi_velocity_1e5_m_per_s": 11.7, "resistivity_times_mean_free_path_1e-16_ohm_m2": 10.6, "lowest_plasma_frequency_eV": 7.18, "highest_plasma_frequency_eV": 8.11, "resistivity_times_mean_free_path_along_best_axis_1e-16_ohm_m2": 9.19, "resistivity_times_mean_free_path_along_worst_axis_1e-16_ohm_m2": 11.6}, "ground_state": {"method": "r²SCAN", "program": "dft", "energy_above_hull_meV_per_atom": 20, "magnetic_order": "none"}, "notes_on_the_results": {"notes": ["The plasma frequency is 7.18 eV in the ab plane and 8.11 along c, with a root mean square of 7.50. On their own k-mesh, these sums have 0.26 states per eV and atom at the Fermi level.", "The resistivity times λ is 11.6 × 10⁻¹⁶ Ω m² in the ab plane and 9.19 along c, with a harmonic mean of 10.6."]}, "run_times": {"this_property": ["r²SCAN single point with band energies, 27 runs (19 atoms, 175 k-points): from 12 s (bands at 50 k-points) to 2.1 min (bands at 678 k-points) on 16 vCPUs, summing to 31 min.", "BoltzTraP2, band interpolation and Boltzmann transport, 5 runs (19 atoms, 6 bands): from 9 s (50 irreducible k-points) to 45 s (2,754 irreducible k-points) on 4 vCPUs (AMD EPYC), summing to 95 s.", "BoltzTraP2, band interpolation and Boltzmann transport (19 atoms, 6 bands, 8,143 irreducible k-points): 3.9 min on 32 vCPUs (AMD EPYC).", "Together these used 10 vCPU-hours."]}}